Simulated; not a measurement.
{"formula": "Ca2LaInSe4", "space_group": "P2/m", "property": "lattice thermal conductivity", "of": {"temperature_K": 600}, "method": {"name": "the phonons' Boltzmann equation with three-phonon, four-phonon and isotope scattering but none by electrons, and wave-like tunnelling between branches, on forces from r²SCAN+rVV10", "program": "The DFT code, phono3py 4.13 and FourPhonon 1.3, with our own scripts for the force constants", "known_error": "In our test of r²SCAN near 300 K on 7 crystals with such strongly damped phonons, it was typically a factor of 1.4 from the measured value, and mostly too low. None of those was a metal or a magnet, or held hydrogen."}, "notes": ["The crystal is taken as perfectly ordered, and any mixing of its elements on one kind of site, as in a solid solution, would usually lower the conductivity, and greatly if their masses differ widely.", "The conductivity is a mean over directions, for the perfect lattice as it is at 0 K, whether or not that survives to this temperature.", "The force constants were fitted to the forces in 178 randomly displaced supercells, without the long-range forces of Born charges, which need a gap.", "The strongest bonds set the cubic forces' share, which says little of a loosely held atom.", "The carriers' medians are weighted by the heat that each mode carries, and that of the free path needn't be the product of the other two. These medians follow whichever modes still carry the heat, so more scattering can raise them.", "Branches are counted from the lowest at each wavevector.", "The phonons' mesh has 1,377 wavevectors, and a listed mode's share of the heat is that of all its equivalent wavevectors together. The modes nearest Γ also stand for the longer waves that the mesh misses, so their shares, and those of the lowest frequencies, depend on the mesh. The four-phonon rates are sampled at random, so the lifetime and share of a mode that is scattered mostly that way can be far off.", "Tunnelling between branches is in the conductivity, and is left out of the shares of the heat and of the medians.", "An element's sites are numbered in the order in which the structure lists them.", "The heat capacity and the diffusivity too are the vibrations' alone.", "The supercells' electrons are smeared by 0.2 eV, which weakens any anomaly that comes from the Fermi surface.", "Wavevectors q are in the reciprocal axes of the conventional cell."], "caution": "Some of these results are doubtful; see the notes after them.", "structure": {"cell": {"a": 7.341, "b": 4.29, "c": 7.541, "beta": 108.63}, "sites": [["Ca", "1a", 0, 0, 0], ["Ca", "1f", 0, 0.5, 0.5], ["La", "1e", 0.5, 0.5, 0], ["In", "1g", 0.5, 0, 0.5], ["Se", "2m", 0.2421, 0, 0.7562], ["Se", "2n", 0.2342, 0.5, 0.23]], "relaxed_in": "r²SCAN+rVV10", "starting_structure": "a calculated one from the Alexandria database"}, "values": {"conductivity_W_per_m_K": 0.99, "conductivity_by_axis_W_per_m_K": {"a": 1.0, "b": 1.1, "c": 0.87}, "principal_conductivities_W_per_m_K": [0.84, 1.0, 1.1], "isotopically_pure_conductivity_W_per_m_K": 1.0, "conductivity_in_100_nm_grains_W_per_m_K": 0.88, "conductivity_by_axis_within_one_100_nm_grain_W_per_m_K": {"a": 0.91, "b": 0.98, "c": 0.79}, "frequency_below_which_heat_is_carried_in_100_nm_grains_cm-1": {"50%": 45, "90%": 115}, "percent_of_heat_by_the_lowest_three_branches_in_100_nm_grains": 64, "lattice_thermal_diffusivity_mm2_per_s": 0.68, "isochoric_heat_capacity_MJ_per_m3_K": 1.46, "heat_carriers": {"median_free_path_nm": 7.1, "median_speed_km_per_s": 1.7, "median_lifetime_ps": 3.1, "percent_of_heat_capacity_that_carries_half_the_heat": 1.9}, "frequency_below_which_heat_is_carried_cm-1": {"50%": 42, "90%": 110}, "percent_of_heat_by_frequency_cm-1": {"0 to 20": 19, "20 to 40": 29, "40 to 60": 22, "60 to 80": 10, "80 to 100": 7, "100 to 120": 5, "120 to 140": 3, "over 140": 5}, "percent_of_heat_by_branch": {"1": 31, "2": 21, "3": 17, "4": 5, "5": 4, "6": 3, "7 to 24": 20}, "modes_that_carry_the_most_heat": [{"branch": 1, "at": "q = (1/9, 1/17, 0)", "equivalent_wavevectors": 4, "frequency_cm-1": 13, "speed_km_per_s": 1.8, "lifetime_ps": 64, "percent_of_heat": 2.2}, {"branch": 3, "at": "q = (1/9, 0, 0)", "equivalent_wavevectors": 2, "frequency_cm-1": 20, "speed_km_per_s": 3.7, "lifetime_ps": 24, "percent_of_heat": 2.1}, {"branch": 1, "at": "q = (0, 1/17, 1/9)", "equivalent_wavevectors": 4, "frequency_cm-1": 12, "speed_km_per_s": 1.8, "lifetime_ps": 60, "percent_of_heat": 1.9}, {"branch": 1, "at": "q = (0, 1/17, 0)", "equivalent_wavevectors": 2, "frequency_cm-1": 7, "speed_km_per_s": 1.6, "lifetime_ps": 99, "percent_of_heat": 1.4}, {"branch": 3, "at": "q = (0, 1/17, 0)", "equivalent_wavevectors": 2, "frequency_cm-1": 18, "speed_km_per_s": 3.9, "lifetime_ps": 14, "percent_of_heat": 1.2}, {"branch": 3, "at": "q = (0, 0, 1/9)", "equivalent_wavevectors": 2, "frequency_cm-1": 19, "speed_km_per_s": 3.7, "lifetime_ps": 13, "percent_of_heat": 1.1}, {"branch": 1, "at": "q = (1/9, 0, −1/9)", "equivalent_wavevectors": 2, "frequency_cm-1": 10, "speed_km_per_s": 1.6, "lifetime_ps": 59, "percent_of_heat": 1.0}, {"branch": 2, "at": "q = (0, 1/17, 1/9)", "equivalent_wavevectors": 4, "frequency_cm-1": 17, "speed_km_per_s": 3.7, "lifetime_ps": 6.6, "percent_of_heat": 0.9}], "heat_capacity_weighted_anharmonic_linewidth_percent_of_frequency": 5.6, "that_linewidth_without_four_phonon_scattering_percent": 3.3, "cubic_forces_at_classical_thermal_displacements_percent_of_harmonic": 30, "four_phonon_percent_of_heat_carrying_phonons_scattering": 19, "tunnelling_percent_of_conductivity": 20}, "ground_state": {"method": "r²SCAN+rVV10", "program": "dft", "energy_above_hull_meV_per_atom": 117, "magnetic_order": "none"}, "notes_on_the_results": {"notes": ["These force constants put the top of the spectrum at 230 cm⁻¹, where frozen waves give 243, so the fit is doubtful.", "The direction of the lowest principal value lies 4° from the normal to a and b.", "In r²SCAN+rVV10 the crystal has no gap, or one of under 0.1 eV. Heat that electrons carry, which is most of a good metal's, is left out, and so is their scattering of phonons. In our test, InAs, InSb and black phosphorus, whose calculated gaps are under 0.1 eV, came within 13% of their measured conductivities. Cu, TiC and θ-TaN came within 15% of the lattice's part in published calculations that have that scattering, but W was 4 times as high. Al was about 2 to 3.5 times as high as published even without it. TiN, HfN, TaC and NbC, which were checked for their high values, were 4 to 9 times as high as published lattice parts.", "The conductivity would be 23% higher without four-phonon scattering, and unchanged in the relaxation-time approximation.", "Our own correction for the longest sound waves, which phono3py's mesh samples poorly, gives 7% of the conductivity.", "The grains' walls are taken to scatter every phonon. The conductivity in grains includes 0.20 W/(m K) of tunnelling, which was calculated again with the walls' scattering added to the modes' widths. The values by axis within one grain include tunnelling.", "Tunnelling isn't calculated again for the mean values without four-phonon scattering and with one isotope of each element, but is held at 0.20 W/(m K).", "By the fitted force constants, the lowest optical mode at Γ is 54 cm⁻¹, moving the atoms mostly along b, with 61% of its kinetic energy on In, 19% on Se (16% on Se1) and 17% on La; and the lowest mode of the waves that double the cell, at q = (1/2, 0, 1/2), is 26 cm⁻¹, with 54% of its kinetic energy on Se (40% on Se1 and 13% on Se2) and 37% on La. Under 40 cm⁻¹ the fit can be off by tens of cm⁻¹, and can hide a weak instability. A mode can be low because its atoms are heavy, so these shares needn't show which atom is held most loosely.", "At 600 K its phonons are strongly damped. Heat then also shifts their frequencies, which is left out, and can change the value by a third or more.", "A separate calculation of its harmonic spectrum, by frozen waves, found no imaginary mode at its own wavevectors.", "The remaining notes are on the crystal's structure and ground state.", "The ground state's bands, in r²SCAN+rVV10, touch or overlap only slightly, and that functional can close a real gap."]}, "run_times": {"this_property": ["Drawing of randomly displaced supercells: 2 s on 4 vCPUs (Intel Xeon).", "r²SCAN+rVV10 single point, 182 runs: from 9 s (32 atoms, 18 k-points) to 2.1 min (40 atoms, 36 k-points) on 16 vCPUs, summing to 65 min.", "phono3py and FourPhonon, phonon Boltzmann transport with three-phonon scattering and randomly sampled four-phonon processes, after a fit of force constants to given forces (8 atoms, 1,377 three-phonon q-points): 6.4 min on 16 vCPUs (Intel Xeon).", "Together these used 19 vCPU-hours."]}}